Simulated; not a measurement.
{"formula": "La3RhPd2Sn3", "space_group": "P-62m", "property": "Bader charges", "method": {"name": "r²SCAN, with Bader's analysis of the density", "program": "our DFT code", "known_error": "In our tests on over 100 crystals, our DFT code's and VASP's mean charges of an element differed by 0.01 e in the median, and by about 0.3 e at most, in perchlorates, where our DFT code's match a calculation with all the electrons."}, "notes": ["A Bader charge is not an oxidation state: in a salt it's usually smaller, and in an alloy it also counts how the atoms share the space.", "Our own script averages the atoms' charges, and gives any maximum of the density on a bond between two like atoms of a non-metal or metalloid to those atoms.", "Electrons between the atoms, as in an electride, count as an atom's unless the density has a maximum there.", "The values leave out spin–orbit coupling."], "values": {"mean_charges_e": {"La": 1.45, "Rh": -1.06, "Pd": -1.2, "Sn": -0.3}, "mean_basin_volumes_Å3": {"La": 22.1, "Rh": 21.5, "Pd": 24.9, "Sn": 25.2}}, "structure": {"cell": {"a": 7.663, "c": 4.194}, "sites": [["La", "3f", 0.413, 0, 0], ["Rh", "1a", 0, 0, 0], ["Pd", "2d", "1/3", "2/3", 0.5], ["Sn", "3g", 0.7567, 0, 0.5]], "relaxed_in": "r²SCAN", "starting_structure": "a calculated one from the Open Quantum Materials Database"}, "ground_state": {"method": "r²SCAN", "program": "our DFT code", "energy_above_hull_meV_per_atom": 0, "magnetic_order": "none"}, "run_times": {"this_property": ["Our DFT code, r²SCAN single point with Bader charges (9 atoms, 588 k-points): 50 s on 4 vCPUs (AMD EPYC)."]}}